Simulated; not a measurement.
{"series": "Os in conducting nitrides, on a metal's site", "what_changes": "the host", "about": "These values are gathered from the members' own records, and the series may have further members that aren't given here. A pair of members is compared in the methods that have both. The methods disagree on it if two put it in opposite orders, each by more than any stated margin, and it's otherwise too close to tell if one is within that margin. Signs are counted likewise. A percentage is null where the mean size is within the margin. Agreement between methods doesn't show that they're right.", "quantities": [{"quantity": "the solution energy from the guest's element, with the replaced atom going to its own pure element, in eV", "methods_and_checks": ["Calculated in the DFT code at 0 K, at r²SCAN's structures, which began from a learned potential's search. The other methods are single points. These solution energies haven't been checked against measurements."], "members": [{"member": "TiN (Ti site)", "r²SCAN": 5.96, "PBEsol": 5.87, "RPBE": 5.65, "optB86b-vdW": 5.83}, {"member": "Ti₂AlN (Al site)", "r²SCAN": 0.64, "PBEsol": 0.84, "RPBE": 0.72, "optB86b-vdW": 0.76}, {"member": "Ti₂AlN (Ti site)", "r²SCAN": 2.75, "PBEsol": 2.78, "RPBE": 2.68, "optB86b-vdW": 2.73}, {"member": "ordered TiAlN₂ (Al site)", "r²SCAN": 4.02, "PBEsol": 3.82, "RPBE": 3.77, "optB86b-vdW": 3.88}, {"member": "ordered TiAlN₂ (Ti site)", "r²SCAN": 5.13, "PBEsol": 4.96, "RPBE": 4.83, "optB86b-vdW": 5.0}, {"member": "ordered Ti₂CN (Ti site)", "r²SCAN": 4.69, "PBEsol": 4.53, "RPBE": 4.39, "optB86b-vdW": 4.55}, {"member": "V₂N (V site)", "r²SCAN": 2.56, "PBEsol": 2.46, "RPBE": 2.38, "optB86b-vdW": 2.43}, {"member": "hexagonal VN (V site)", "r²SCAN": 3.91, "PBEsol": 3.68, "RPBE": 3.63, "optB86b-vdW": 3.72}, {"member": "ZrN (Zr site)", "r²SCAN": 6.04, "PBEsol": 6.13, "RPBE": 5.85, "optB86b-vdW": 6.03}, {"member": "Nb₂N (Nb site)", "r²SCAN": 2.7, "PBEsol": 2.64, "RPBE": 2.56, "optB86b-vdW": 2.59}, {"member": "Nb₄N₃ (Nb site)", "r²SCAN": 3.07, "PBEsol": 2.93, "RPBE": 2.89, "optB86b-vdW": 2.92}, {"member": "hexagonal NbN (Nb site)", "r²SCAN": 4.67, "PBEsol": 4.52, "RPBE": 4.36, "optB86b-vdW": 4.52}, {"member": "orthorhombic MoN (Mo site)", "note": "Its own record lists a doubt.", "r²SCAN": 2.57, "PBEsol": 2.63, "RPBE": 2.54, "optB86b-vdW": 2.61}, {"member": "tetragonal Mo₂N (Mo site)", "note": "Its own record lists a doubt.", "r²SCAN": 1.21, "PBEsol": 1.42, "RPBE": 1.22, "optB86b-vdW": 1.31}, {"member": "HfN (Hf site)", "r²SCAN": 5.43, "PBEsol": 6.07, "RPBE": 5.15, "optB86b-vdW": 5.76}, {"member": "Ta₂N (Ta site)", "r²SCAN": 2.92, "PBEsol": 2.83, "RPBE": 2.75, "optB86b-vdW": 2.78}, {"member": "Ta₄N₅ (Ta site)", "r²SCAN": 4.61, "PBEsol": 4.75, "RPBE": 4.52, "optB86b-vdW": 4.68}, {"member": "Ta₅N₆ (Ta site)", "note": "Its own record lists a doubt.", "r²SCAN": 3.57, "PBEsol": 3.95, "RPBE": 3.63, "optB86b-vdW": 3.81}, {"member": "ordered Ta₄N₃ (Ta site)", "note": "Its own record lists a doubt.", "r²SCAN": 3.08, "PBEsol": 3.12, "RPBE": 2.98, "optB86b-vdW": 3.05}, {"member": "ε-TaN (Ta site)", "note": "Its own record lists a doubt.", "r²SCAN": 4.14, "PBEsol": 4.05, "RPBE": 3.85, "optB86b-vdW": 3.97}, {"member": "θ-TaN (Ta site)", "r²SCAN": 4.96, "PBEsol": 4.75, "RPBE": 4.55, "optB86b-vdW": 4.74}, {"member": "NbO-type WN (W site)", "r²SCAN": 1.7, "PBEsol": 1.75, "RPBE": 1.69, "optB86b-vdW": 1.74}, {"member": "tetragonal W₂N (W site)", "note": "Its own record lists a doubt.", "r²SCAN": 1.34, "PBEsol": 1.43, "RPBE": 1.28, "optB86b-vdW": 1.38}], "agreement": {"margin": 0.05, "all methods": {"on_each_member's_sign": {"agree": 23, "disagree": 0}, "on_each_pair's_order": {"agree": 240, "disagree": 5, "too_close_to_tell": 8}}, "PBEsol against r²SCAN": {"on_each_member's_sign": {"agree": 23, "disagree": 0}, "on_each_pair's_order": {"agree": 240, "disagree": 5, "too_close_to_tell": 8}, "mean_difference": 0.0104, "mean_absolute_difference_as_percent_of_the_mean_size": 4.4, "mean_absolute_difference_in_changes_between_members_as_percent_of_their_mean_size": 12.6}, "RPBE against r²SCAN": {"on_each_member's_sign": {"agree": 23, "disagree": 0}, "on_each_pair's_order": {"agree": 244, "disagree": 2, "too_close_to_tell": 7}, "mean_difference": -0.165, "mean_absolute_difference_as_percent_of_the_mean_size": 5.0, "mean_absolute_difference_in_changes_between_members_as_percent_of_their_mean_size": 8.9}, "optB86b-vdW against r²SCAN": {"on_each_member's_sign": {"agree": 23, "disagree": 0}, "on_each_pair's_order": {"agree": 244, "disagree": 3, "too_close_to_tell": 6}, "mean_difference": -0.0383, "mean_absolute_difference_as_percent_of_the_mean_size": 3.5, "mean_absolute_difference_in_changes_between_members_as_percent_of_their_mean_size": 8.9}}}, {"quantity": "the migration barrier of the guest and a vacancy as a pair, along the easiest direction, in eV"}, {"quantity": "the activation energy at a fixed concentration of vacancies, in eV"}, {"quantity": "the binding energy of the lowest pair of the guest and a vacancy, positive where they attract, in eV"}]}